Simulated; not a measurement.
{"formula": "Tl2TeI2Br4", "space_group": "I4/m", "property": "electric field gradients and quadrupole couplings", "method": {"name": "r²SCAN+rVV10", "program": "dft", "known_error": "In our tests on 74 crystals, 83 quadrupole couplings of various elements lay typically 10% from the measured ones, and within 25% four times in five, though small ones can be far off."}, "notes": ["The gradients are for atoms at rest. Vzz is the tensor's principal value of largest size. A coupling is the size of eQVzz/h, for the isotope's tabulated quadrupole moment Q (Stone, IAEA, INDC(NDS)-0833, 2021).", "Spin–orbit coupling is left out, which can move the gradients at and beside Tl, Te and I. In our tests it moved some heavy elements' by next to nothing, and Bi's in Bi₂Se₃ by over half.", "We haven't compared a gradient at Tl with measurement, so the known error doesn't cover it.", "The remaining notes are on the crystal's structure and ground state.", "Without spin–orbit coupling, the gap in r²SCAN+rVV10 of a halide of Tl or Pb is typically about 10% too narrow."], "structure": {"cell": {"a": 7.349, "c": 11.533}, "sites": [["Tl", "4d", 0, 0.5, 0.25], ["Te", "2a", 0, 0, 0], ["I", "4e", 0, 0, 0.2553], ["Br", "8h", 0.1905, 0.3158, 0]], "relaxed_in": "r²SCAN+rVV10", "starting_structure": "a calculated one, made by putting other elements into a structure from the Materials Project or the Crystallography Open Database and relaxing it with the learned potential PET-OMat"}, "values": {"sites": {"Tl": {"Vzz_1e21_V_per_m2": -0.9, "asymmetry": 0.0}, "Te": {"Vzz_1e21_V_per_m2": -10.2, "asymmetry": 0.0}, "I": {"Vzz_1e21_V_per_m2": 49.3, "asymmetry": 0.0, "isotope": "127I", "quadrupole_coupling_size_MHz": 820, "highest_NQR_line_MHz": 246}, "Br": {"Vzz_1e21_V_per_m2": 36.1, "asymmetry": 0.17, "Vzz_axis": "at right angles to c (towards a neighbouring Te)", "isotope": "79Br", "quadrupole_coupling_size_MHz": 269, "highest_NQR_line_MHz": 135}}}, "ground_state": {"method": "r²SCAN+rVV10", "program": "dft", "energy_above_hull_meV_per_atom": 5, "magnetic_order": "none"}, "notes_on_the_results": {"notes": ["By Löwdin's projections, Br's p orbital along the axis of Vzz holds 1.56 electrons, and the two across it 1.89 each on average. These counts move charge from anions to cations, so they compare only between sites with like neighbours, and to about 0.03 electron. In our tests such counts followed large changes of a gradient, but not always those of about 10%."]}, "run_times": {"this_property": ["r²SCAN+rVV10 single point with electric field gradients (9 atoms, 5×5×5 k-mesh): 26 s on 4 vCPUs (Intel Xeon).", "r²SCAN+rVV10 single point (9 atoms, 5×5×5 k-mesh): 32 s on 4 vCPUs (Intel Xeon).", "Together these used 3.9 vCPU-minutes."]}}